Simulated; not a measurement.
{"formula": "CaCoF4", "space_group": "I4_1/a", "property": "effective masses", "method": {"name": "r²SCAN+U without spin–orbit coupling or phonons, as the bare bands' conductivity masses, averaged over each edge's carriers at 300 K", "program": "The DFT code and BoltzTraP2 26.3.1"}, "notes": ["A carrier's mass is the harmonic mean over directions.", "The distance to the next band is the least at one k-point, among the states within 0.1 eV of the edge.", "The moments are held in their order, which a real crystal may have lost at 300 K. Another order, even of nearly the same energy, can halve or double a heavy mass.", "Values are capped at 50 mₑ. A heavier mass is only rough, and the interpolation's noise can make it far too light.", "These masses can depend strongly on the U, and with the same U two codes differed by a quarter in one of our tests. Real carriers in such a crystal may hop as small polarons, which are left out.", "Coordinates of k are in the reciprocal axes of the conventional cell.", "The remaining notes are on the crystal's structure and ground state.", "In our tests on five chlorides and bromides, the gap in r²SCAN with a U was up to 1.5 eV too narrow. We have tested no fluoride, whose gap may be several eV too narrow.", "r²SCAN+U can choose the wrong magnetic order, or give one to a crystal that really has none."], "caution": "Some of these results are doubtful; see the notes after them.", "structure": {"origin_choice": 2, "cell": {"a": 5.26, "c": 10.854}, "sites": [["Ca", "4a", 0, 0.25, 0.125], ["Co", "4b", 0, 0.25, 0.625], ["F", "16f", 0.1942, 0.001, 0.2787]], "relaxed_in": "r²SCAN+U (U = 2.3 eV on Co)", "starting_structure": "a calculated one from the Alexandria database"}, "values": {"electron_mass_mₑ": "over 50", "electron_masses_by_direction_mₑ": {"in the ab plane": 47, "along c": "over 50"}, "electron_density_of_states_mass_mₑ": 48, "effective_density_of_conduction_states_at_300_K_per_cm3": 8.5e+21, "conduction_bottom_at": "zone-boundary point k = (0.5, 0, 0.5)", "distance_to_the_next_conduction_band_of_its_spin_eV": 0.0, "hole_mass_mₑ": "over 50", "hole_masses_by_direction_mₑ": {"in the ab plane": "over 50", "along c": "over 50"}, "hole_density_of_states_mass_mₑ": 45, "effective_density_of_valence_states_at_300_K_per_cm3": 7.6e+21, "valence_top_at": "zone-boundary point k = (0.5, 0.5, 0)", "distance_to_the_next_valence_band_of_its_spin_eV": 0.09}, "ground_state": {"method": "r²SCAN+U", "program": "dft", "energy_above_hull_meV_per_atom": 25, "magnetic_order": "antiferromagnetic"}, "notes_on_the_results": {"notes": ["Electrons, whose edge lies at the zone-boundary point k = (0.5, 0, 0.5): 47.1 mₑ in the ab plane and 3200 along c, with a harmonic mean of 70. Their density-of-states mass, with all bands and valleys, is 48.4 mₑ. At the edge's own wavevector, the next band of its spin lies 0.07 eV higher. Among the states within 0.1 eV of the edge, that vertical distance falls to zero.", "Holes, whose edge lies at the zone-boundary point k = (0.5, 0.5, 0): 200 mₑ in the ab plane and 250 along c, with a harmonic mean of 210. Their density-of-states mass, with all bands and valleys, is 45.1 mₑ. At the edge's own wavevector, the next band of its spin lies 0.14 eV lower. Among the states within 0.1 eV of the edge, that vertical distance falls to about 0.09 eV.", "A check of the slopes at some points suggests that the interpolation makes the electrons about 12% too heavy."], "on_the_method": {"known_error": "We have no test on magnets or on bands as narrow as its electrons' and holes', whose masses depend strongly on the functional and the U, and whose real carriers often hop as small polarons."}}, "run_times": {"this_property": ["r²SCAN+U single point with band energies, 4 runs (12 atoms, 245 k-points, spin-polarised): from 16 s (bands at 67 k-points) to 41 s (bands at 320 k-points) on 16 vCPUs (AMD EPYC), summing to 1.9 min.", "BoltzTraP2, band interpolation and Boltzmann transport (12 atoms, 12 bands, 82 irreducible k-points): 7 s on 4 vCPUs (AMD EPYC).", "Together these used 31 vCPU-minutes."]}}